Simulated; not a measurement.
{"step": "H in the O vacancy → the vacancy + H on a nearby anion, in a cell of charge +1", "site": "a vacancy of O", "place": "2.6 Å into the amorphous Al₂O₃ from interface 1, amorphous Al₂O₃ under amorphous SiO₂", "stack": "amorphous Al₂O₃ on amorphous SiO₂", "series": ["the reactions of one O vacancy (at O194, a vacancy of O) in a stack of amorphous Al₂O₃ on amorphous SiO₂, by the reagent", "the step H in the O vacancy → the vacancy + H on a nearby anion, in a cell of charge +1, at the O vacancy of amorphous Al₂O₃ in a stack of amorphous Al₂O₃ on amorphous SiO₂, by its depth at interface 1, amorphous Al₂O₃ under amorphous SiO₂"], "model": "The clean cell has 235 atoms and is 11.0 × 11.0 Å in the plane. It repeats 11 Å of amorphous Al₂O₃ and 13 Å of amorphous SiO₂, with no vacuum. The periodic stack has 11 Å of amorphous Al₂O₃ and 13 Å of amorphous SiO₂, with two abrupt interfaces and no hydrogen. Both glasses were melted and quenched together, with walls to keep their cations from mixing, on the learned potential NEP89, and then annealed on the learned potential PET-MAD, while a restraint kept the layers from polarising along the normal. This one was chosen from 8 that r²SCAN relaxed, by their energies, gaps, built-in fields and odd coordinations. r²SCAN aged it by keeping whichever of 140 local disturbances lowered it, and relaxed its atoms and its period at a fixed area. It is one model of many possible local structures.", "method": "Plane-wave PAW DFT in our DFT code, with waves that fade out about a cutoff of 510 eV and end at 561, the one k-point (¼, ¼, ¼) and 0.01 eV of Gaussian smearing. A model of springs sketched routes for this step, with its possible partners and the sides from which they meet. A learned potential followed those, and proposed 4 routes. The meta-GGA r²SCAN took a single point at each one's top, and relaxed the ends of each, with all atoms free in a fixed lattice. It ran a climbing-image nudged elastic band of five inner images on 2 of them, and the one with about the lowest top is given, with a preference for the named bonds and for low ends. The screened hybrid HSE06 then relaxed that route's ends and band again. The values in the double range-separated hybrid HISS are single points on HSE06's structures. A charge's periodic images are removed by this study's own solution of Komsa and Pasquarello's model for layered dielectrics. A band edge is the bulk's in the same functional, lined up by the potential in its layer. Every functional's start, top and end were solved with a search for lower electronic states. This is one step at one site of one model, and another mechanism can be lower. The energies have no vibrations, tunnelling or temperature.", "known_errors": "Against 10 measured activation energies of H₂'s reaction with dangling bonds and of the H's loss, with zero-point terms, HSE06 was 0.35 eV off on average (16% of their size). That missed our marks, but beat predicting no change between like cases. The others' mean misses were: HISS 0.36 eV (17%), r²SCAN 0.39 eV (18%). At the Si and Ge of a channel, its barriers counted from H₂ in the gas were on average 0.33 eV too low (21%), and its energies to free an H atom 0.48 eV too high (18%). Some of the measured barriers count from H₂ dissolved in the oxide, which could move that first error by 0.1 eV (6%) either way. Those are all in Si, SiGe, SiC or SiO₂, and no other material's, passivant's or step's energy was checked. In 162 cases drawn at random, a wider search from another seed found a top over 0.1 eV lower in r²SCAN for 11, by up to 1.05 eV (65% of its barrier). In 124 cases, VASP's r²SCAN barrier on the same structures differed by 0.01 eV on average (0.9%).", "notes": ["In r²SCAN another route's end, with the products placed otherwise, lies 0.20 eV under this one's, so the barrier from there is that much higher."], "conventions": "The reaction energy is the end's less the start's. Each is this route's own local minimum, with the reactants or the products side by side, and their lowest form can lie well under it. Atoms keep their numbers in the clean stack, but for added ones and the site's own H, which follow those, and z runs across the layers. Each near atom is given in one periodic image, so a bond may cross the cell's edge. An IAO charge is an atom's charge in our DFT code's intrinsic atomic orbitals. This thin cell's gap is wider than the bulk's, so it can hold a carrier on atoms that it would leave in a thick layer.", "bonds_in_HSE06": {"broken": ["Al2–O110", "Al13–H236"], "formed": ["Al2–Al13", "O224–H236"]}, "barrier_eV": {"HSE06": 3.54, "HISS": 3.87, "r²SCAN": 3.56}, "reverse_barrier_eV": {"HSE06": 0.6, "HISS": 0.65, "r²SCAN": 0.48}, "reaction_energy_eV": {"HSE06": 2.94, "HISS": 3.22, "r²SCAN": 3.08}, "agreement_of_the_functionals": {"spread_of_the_barrier": "0.33 eV, or 9% of HSE06's barrier", "all_give_the_reaction_energy_one_sign": true}, "paths": {"HSE06": {"distance_along_it_angstrom": [0.0, 0.86, 1.58, 2.47, 3.26, 4.03, 4.77], "uncorrected_energy_eV": [0.0, 0.14, 0.66, 1.6, 3.55, 3.14, 2.93], "lengths_angstrom": {"Al2–Al13": [4.15, 3.95, 3.46, 3.26, 3.05, 2.83, 2.75], "Al2–O110": [1.85, 1.9, 2.59, 3.01, 3.18, 3.34, 3.37], "Al13–H236": [1.54, 1.57, 1.65, 1.65, 1.75, 2.19, 2.49], "O224–H236": [2.79, 2.64, 2.55, 2.0, 1.19, 0.97, 1.0]}}, "r²SCAN": {"distance_along_it_angstrom": [0.0, 0.76, 1.61, 2.38, 3.26, 3.98, 4.73], "uncorrected_energy_eV": [0.0, 0.1, 0.64, 1.46, 3.56, 3.29, 3.07], "lengths_angstrom": {"Al2–Al13": [4.14, 3.97, 3.43, 3.27, 3.04, 2.84, 2.76], "Al2–O110": [1.86, 1.89, 2.67, 2.99, 3.19, 3.33, 3.35], "Al13–H236": [1.54, 1.56, 1.66, 1.65, 1.77, 2.19, 2.49], "O224–H236": [2.78, 2.65, 2.53, 2.05, 1.16, 0.98, 1.0]}}}, "hydrogen's_vibrations_in_r²SCAN": {"moving_atoms_with_all_others_held": ["H236"], "harmonic_modes_per_cm": {"start": [552, 777, 2101], "top": ["905i", 917, 1757], "end": [937, 1305, 2899]}, "zero_point_energy_to_add_eV": {"barrier": {"H": -0.047, "D": -0.033}, "reverse_barrier": {"H": -0.153, "D": -0.108}, "reaction_energy": {"H": 0.106, "D": 0.075}}}, "rates": {"about": "Estimates as (kT/h) exp(−barrier/kT), with any zero-point term above, and with no entropy or tunnelling. They are for atoms that already lie as at that end, so the supply of a reactant isn't in them. A barrier under 0.15 eV has none, nor has a path with no top between its ends, or an end that is held or that lies over a dip. The isotope ratio is from the harmonic partition functions of the modes above. An error of 0.1 eV is a factor of 18 at 125 °C, and of 6 at 400 °C.", "forward at 125 °C": {"log10_per_second": {"HSE06": -31.3, "HISS": -35.5, "r²SCAN": -31.5}, "spread_in_decades": 4.2, "rate_over_that_with_D_for_every_moving_H": 1.7}, "forward at 400 °C": {"log10_per_second": {"HSE06": -13.0, "HISS": -15.5, "r²SCAN": -13.2}, "spread_in_decades": 2.5, "rate_over_that_with_D_for_every_moving_H": 1.6}, "reverse at 125 °C": {"log10_per_second": {"HSE06": 7.3, "HISS": 6.6, "r²SCAN": 8.8}, "spread_in_decades": 2.2, "rate_over_that_with_D_for_every_moving_H": 3.7}, "reverse at 400 °C": {"log10_per_second": {"HSE06": 9.8, "HISS": 9.4, "r²SCAN": 10.7}, "spread_in_decades": 1.3, "rate_over_that_with_D_for_every_moving_H": 2.3}}, "electrons_in_HSE06": {"gap of amorphous Al₂O₃, eV": 5.44, "start": {"iao_charges": {"H236": -0.21, "Al13": 1.12, "Al2": 1.38, "Al30": 1.37, "O224": -0.9}, "localised orbitals over the valence edge of amorphous Al₂O₃": [{"eV": -0.45, "spin": "both", "filling": 1.0, "largest_shares": {"H236": 0.36, "O72": 0.12, "Al13": 0.06, "O71": 0.06}}]}, "top": {"iao_charges": {"H236": 0.23, "Al13": 1.03, "Al2": 1.07, "Al30": 1.35, "O224": -0.79}, "localised orbitals over the valence edge of amorphous Al₂O₃": [{"eV": 1.06, "spin": "both", "filling": 1.0, "largest_shares": {"H236": 0.22, "Al13": 0.2, "Al2": 0.14, "O224": 0.12}}, {"eV": 5.22, "spin": "both", "filling": 0.0, "largest_shares": {"Al13": 0.28, "H236": 0.1, "O218": 0.06, "Al2": 0.05}}]}, "end": {"iao_charges": {"H236": 0.4, "Al13": 0.87, "Al2": 1.01, "Al30": 1.34, "O224": -0.74}, "localised orbitals over the valence edge of amorphous Al₂O₃": [{"eV": 1.34, "spin": "both", "filling": 1.0, "largest_shares": {"Al13": 0.36, "Al2": 0.25, "O62": 0.07}}, {"eV": 5.9, "spin": "both", "filling": 0.0, "largest_shares": {"Al13": 0.23, "Al2": 0.11, "O218": 0.05}}]}}, "ends_in_HSE06": {"start": [{"atom": "H236", "bonds_angstrom": {"Al13": 1.543}}, {"atom": "Al13", "bonds_angstrom": {"H236": 1.543, "O224": 1.769, "O96": 1.78, "O218": 1.781}, "bond_angles_degrees": [88.1, 105.6, 107.4, 112.6, 114.4, 128.0]}, {"atom": "Al2", "bonds_angstrom": {"O54": 1.734, "O112": 1.76, "O62": 1.791, "O110": 1.852}, "bond_angles_degrees": [94.3, 100.6, 105.6, 110.4, 112.8, 133.2]}, {"atom": "Al30", "bonds_angstrom": {"O177": 1.73, "O96": 1.795, "O60": 1.796, "O175": 1.797}, "bond_angles_degrees": [94.5, 97.8, 108.9, 117.8, 118.8, 120.2]}, {"atom": "O224", "bonds_angstrom": {"Si162": 1.654, "Al13": 1.769, "Al4": 1.958}, "bond_angles_degrees": [87.8, 131.2, 131.4]}], "end": [{"atom": "H236", "bonds_angstrom": {"O224": 0.997}}, {"atom": "Al13", "bonds_angstrom": {"O96": 1.814, "O218": 1.872, "O224": 1.966, "Al2": 2.753}, "bond_angles_degrees": [83.1, 84.9, 95.5, 113.2, 113.6, 151.3]}, {"atom": "Al2", "bonds_angstrom": {"O54": 1.788, "O112": 1.807, "O62": 1.851, "Al13": 2.753}, "bond_angles_degrees": [96.0, 96.1, 100.1, 101.9, 130.1, 138.9]}, {"atom": "Al30", "bonds_angstrom": {"O177": 1.728, "O96": 1.785, "O175": 1.795, "O60": 1.797}, "bond_angles_degrees": [94.2, 99.0, 105.8, 116.1, 121.3, 121.8]}, {"atom": "O224", "bonds_angstrom": {"H236": 0.997, "Si162": 1.762, "Al13": 1.966, "Al4": 2.094}, "bond_angles_degrees": [85.3, 92.4, 106.3, 109.9, 123.2, 135.2]}]}, "near_atoms_in_HSE06_angstrom": {"start": {"H236": [-0.62, -0.01, -1.97], "O224": [-0.41, 1.05, 0.6], "Al13": [-0.63, 1.29, -1.14], "Al2": [0.65, -2.63, -0.63], "O54": [1.52, -1.62, 0.48], "Si162": [0.84, 1.42, 1.61], "O166": [-0.59, -1.71, 1.85], "O178": [-2.64, -0.38, 0.0], "Si156": [0.98, -1.36, 2.0], "Al4": [-2.35, 1.31, 0.8], "O57": [2.12, 1.6, 0.66], "O124": [1.07, 0.13, 2.55], "O96": [0.64, 2.32, -1.85], "O218": [-2.02, 2.34, -0.76], "O62": [-0.94, -2.47, -1.45], "Al52": [-2.44, -2.0, -0.58], "O171": [-2.16, 2.05, 2.37], "O80": [0.38, 2.59, 2.62], "O112": [1.83, -2.78, -1.92], "O177": [1.79, -0.12, -3.28], "Al30": [1.88, 1.56, -2.91], "Si164": [-1.77, -2.71, 2.21], "O71": [-2.15, -1.16, -3.48], "Al38": [0.68, 3.98, -1.22], "Al34": [-1.14, -2.55, -3.26], "Al19": [2.56, -1.67, -3.13], "O110": [0.23, -4.25, 0.17], "O72": [-0.23, 0.7, -4.57]}, "top, those over 0.1 Å from the start": {"H236": [0.0, 0.0, 0.0], "O224": [-0.31, 0.95, 0.64], "Al13": [-0.52, 1.12, -1.24], "Al2": [0.65, -1.68, -0.99], "O54": [1.6, -1.57, 0.49], "Si162": [0.96, 1.37, 1.72], "O57": [2.19, 1.53, 0.73], "O124": [1.1, 0.05, 2.62], "O218": [-1.94, 2.14, -0.87], "O171": [-2.09, 2.03, 2.27], "O112": [1.85, -2.57, -1.98], "O71": [-2.11, -1.07, -3.4], "Al19": [2.68, -1.64, -3.25], "O110": [0.14, -4.5, 0.4]}, "end, those over 0.1 Å from the start": {"H236": [-0.59, -0.11, 1.1], "O224": [-0.39, 0.82, 0.82], "Al13": [-0.43, 0.95, -1.14], "Al2": [0.67, -1.58, -1.08], "O54": [1.6, -1.53, 0.45], "Si162": [0.99, 1.35, 1.79], "O166": [-0.54, -1.63, 1.81], "Si156": [1.09, -1.45, 1.97], "Al4": [-2.42, 1.34, 0.72], "O57": [2.14, 1.51, 0.72], "O124": [1.17, 0.01, 2.66], "O96": [0.7, 2.2, -1.82], "O218": [-1.84, 2.13, -0.81], "O171": [-2.12, 2.12, 2.26], "O112": [1.86, -2.56, -2.0], "O177": [1.9, -0.13, -3.42], "Al38": [0.77, 3.89, -1.19], "Al19": [2.7, -1.66, -3.28], "O110": [0.15, -4.53, 0.47]}}, "other_routes_in_r²SCAN": ["Its top lies 0.07 eV over the given one's."], "run_times": ["r²SCAN relaxation in our DFT code (235 atoms): 40 s on 16 vCPUs (AMD EPYC).", "r²SCAN single point with a search for lower states in our DFT code, 4 runs (235 atoms): 67 to 310 s each on 16 vCPUs (AMD EPYC, Intel Xeon).", "sketches of the reaction's routes from a model of springs: 5 s on 2 vCPUs (Intel Xeon).", "searches for saddles and their ends with a learned potential, and not DFT (235 atoms): 39 s on one shared H100.", "r²SCAN single point in our DFT code, 4 runs (235 atoms): 51 to 75 s each on 16 vCPUs (AMD EPYC 9755, Intel Xeon 6975P-C).", "r²SCAN relaxation of a reaction's end in our DFT code, 8 runs (235 atoms): 47 to 782 s each on 16 vCPUs (AMD EPYC, Intel Xeon).", "r²SCAN elastic band in our DFT code, 2 runs (235 atoms): 354 to 892 s each on 16 vCPUs (AMD EPYC, AMD EPYC 9755).", "HSE06 relaxation in our DFT code (235 atoms): 16 s on one H200.", "HSE06 single point with a search for lower states in our DFT code (235 atoms): 25 s on one H200.", "HSE06 relaxation of a reaction's end in our DFT code, 2 runs (235 atoms): 212 to 300 s each on 16 vCPUs (Intel Xeon).", "HSE06 elastic band in our DFT code (235 atoms): 4,774 s on 16 vCPUs (AMD EPYC 9755).", "HSE06 single point with a search for lower states in our DFT code, 3 runs (235 atoms): 1,450 to 3,691 s each on 16 vCPUs (Intel Xeon).", "HISS single point with a search for lower states in our DFT code, 3 runs (235 atoms): 820 to 2,319 s each on 16 vCPUs (AMD EPYC, Intel Xeon).", "HISS single point with a search for lower states in our DFT code (235 atoms): 36 s on one H200.", "r²SCAN displacements of hydrogen in our DFT code, 3 runs (235 atoms): 87 to 286 s each on 16 vCPUs (AMD EPYC, Intel Xeon)."]}